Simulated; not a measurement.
{"reaction": "GaH2(OSiMe3) → GaH2 + OSiMe3", "what": "Loss of OSiMe3 from dihydrido(trimethylsiloxo)gallium as a radical, in the gas", "ligands": {"OSiMe3": "trimethylsiloxo"}, "about": "Each species is calculated as one uncharged molecule in vacuum, in its lowest form found, whatever its form in a real solid, liquid or vapour. Molecules are chosen to fill series, and some have never been made.", "series": ["Loss of OSiMe3 from MH2(OSiMe3) as a radical, in the gas", "Loss of X from GaH2X as a radical, in the gas", "Loss of OSiMe3 from Ga(OSiMe3)Z2 as a radical, in the gas"], "method": {"program": "The DFT code, in Gaussian basis sets, with all electrons and scalar relativity (X2C).", "structures": "Shapes, conformers and spins were searched with the learned potential OrbMol-v2. The lowest few of each spin were then relaxed in PBE0-D3(BJ), which also gave the harmonic vibrations. That used x2c-TZVPPall on C and H, and the energies' basis on other atoms.", "energies": "Single points on those structures, each with a search for lower electronic states, in x2c-TZVPPall (quadruple zeta from K on) with added diffuse functions, and with no counterpoise correction. Open shells are unrestricted, and so is a singlet where that lowers it. Each species has the spin that is lowest in ωB97M-V, which is the main method. ωB97M(2) is a double hybrid.", "CCSD(T)": "On restricted Hartree–Fock orbitals, in x2c-TZVPPall, plus MP2's change on going to x2c-QZVPPall with added diffuse functions. Hf to Hg instead have cc-pwCVTZ-PP and cc-pwCVQZ-PP, with core potentials. The valence is correlated, with any shells just under it, and the rest is frozen. It isn't extrapolated to a complete basis.", "thermal_terms": "An ideal gas at 1 bar, of rigid rotors with PBE0-D3(BJ)'s unscaled harmonic vibrations. The entropy of modes under about 100 cm⁻¹ is damped by Grimme's formula. Only one conformer counts, so entropies and free energies of floppy molecules are rough. All the methods share these terms, and the spin–orbit shift.", "charges_and_bond_orders": "Intrinsic charges and spin populations come from the DFT code's own form of intrinsic atomic orbitals, and bond orders are Wiberg–Mayer indices in similar orbitals.", "spin_orbit_coupling": "Only degenerate radicals' first-order lowering is counted, from their PBE0 orbitals, or for a free atom from the DFT code's built-in PBE atom."}, "check_against_measurements": "This reaction counts as unchecked, as the check had too few cases like it. On 36 measured main-group bond enthalpies (nearly all to H, halogens or alkyls, and none of them to Ga or In), ωB97M-V is off by a mean of 10 kJ/mol (3.1%), and passes the marks that were set beforehand.", "check_of_the_search": "Of 139 random reactions that were searched again, with 2.5 times the effort and other random starts, 0 of 263 species and 2 of 32 saddles came out over 4 kJ/mol lower. The largest fall in a barrier was 41 kJ/mol (13%). The reaction enthalpies moved by a mean of 0.1 kJ/mol (0.04%). That leaves out 1 whose repeat hadn't ended.", "products_less_reactants": {"enthalpy_at_298_K_kJ_per_mol": {"ωB97M-V": 459.5, "PBE0-D3(BJ)": 445.1, "r²SCAN-D4": 442.3, "ωB97M(2)": 471.8, "CCSD(T)": 476.7}, "agreement": "The 5 values agree on its sign. They span 34 kJ/mol, or 7% of ωB97M-V's.", "its_parts_kJ_per_mol": {"ωB97M-V electronic energy": 472.5, "spin–orbit shift": -0.7, "PBE0-D3(BJ) zero-point energy": -15.8, "heating to 298 K": 3.5}, "PBE0-D3(BJ)_entropy_at_298_K_J_per_mol_K": 162, "ωB97M-V_Gibbs_energy_at_1_bar_kJ_per_mol": {"298 K": 411, "500 K": 377, "700 K": 343}, "D3(BJ)_dispersion's_part_of_PBE0's_value_kJ_per_mol": 7.9}, "the_broken_bond_in_PBE0-D3(BJ)": {"ligand": "OSiMe3", "distances_Å": {"Ga–O": 1.771}, "bond_order": 0.88, "relaxed_force_constant_N_per_m": 373, "ligand's_intrinsic_charge_e": -0.44, "ligand's_Bader_charge_e": -0.66, "electronic_energy_to_part_the_unrelaxed_fragments_kJ_per_mol": 465, "their_relaxation_afterwards_kJ_per_mol": {"the rest": -3, "the ligand": -4}}, "ceilings_on_the_rate": {"method": "A rough ceiling, as no path was searched: the equilibrium constant, times the rate at which the two products would rejoin if every collision of hard spheres 5 Å across did so, and at most kT/h. A barrier to rejoining, a change of spin or the need to line up makes the real rate lower, perhaps by powers of ten. It's the forward rate alone, in the high-pressure limit, so a small molecule at a reactor's pressure can be far slower, and a surface far faster. The rates aren't checked against measurements, and an error of 10 kJ/mol changes one 8-fold at 300 °C. The methods share their entropies, whose error can be tenfold too, and isn't in the spread.", "200 °C": {"log10_of_the_rate_per_s": {"ωB97M-V": -32.3, "PBE0-D3(BJ)": -30.7, "r²SCAN-D4": -30.4, "ωB97M(2)": -33.7, "CCSD(T)": -34.2}, "spread_across_methods_in_powers_of_ten": 3.8, "in_ωB97M-V": {"set_by": "the products' parting", "ΔH_kJ_per_mol": 459, "log10_of_the_prefactor_of_exp(−ΔH/RT)_per_s": 18.3}}, "300 °C": {"log10_of_the_rate_per_s": {"ωB97M-V": -23.5, "PBE0-D3(BJ)": -22.2, "r²SCAN-D4": -21.9, "ωB97M(2)": -24.6, "CCSD(T)": -25.0}, "spread_across_methods_in_powers_of_ten": 3.1, "in_ωB97M-V": {"set_by": "the products' parting", "ΔH_kJ_per_mol": 458, "log10_of_the_prefactor_of_exp(−ΔH/RT)_per_s": 18.2}}, "400 °C": {"log10_of_the_rate_per_s": {"ωB97M-V": -17.2, "PBE0-D3(BJ)": -16.1, "r²SCAN-D4": -15.9, "ωB97M(2)": -18.2, "CCSD(T)": -18.6}, "spread_across_methods_in_powers_of_ten": 2.7, "in_ωB97M-V": {"set_by": "the products' parting", "ΔH_kJ_per_mol": 457, "log10_of_the_prefactor_of_exp(−ΔH/RT)_per_s": 18.2}}}, "species": [{"species": "GaH2(OSiMe3)", "name": "dihydrido(trimethylsiloxo)gallium", "formula": "C3H11GaOSi", "spin": "singlet", "starts_relaxed": {"by the learned potential": 32, "by DFT, until clearly higher": 3}, "in_PBE0-D3(BJ)": {"bonds_to_the_centre": [{"ligand": "H", "count": 2, "distances_Å": {"Ga–H": 1.549}, "bond_order": 0.91, "relaxed_force_constant_N_per_m": 230, "ligand's_intrinsic_charge_e": -0.17}, {"ligand": "OSiMe3", "count": 1, "distances_Å": {"Ga–O": 1.771}, "bond_order": 0.88, "relaxed_force_constant_N_per_m": 373, "ligand's_intrinsic_charge_e": -0.44}], "angles_degrees": {"H–Ga–H": [129], "H–Ga–O": [114, 117]}, "centre's_charge_e": {"intrinsic": 0.76, "Bader": 1.41}, "dipole_moment_D": 0.83, "highest_filled_level_eV": -7.8, "orbital_gap_eV": 6.49, "zero_point_energy_kJ_per_mol": 337.5, "entropy_at_298_K_J_per_mol_K": 430, "strongest_harmonic_infrared_bands_[cm⁻¹,km/mol]": [[731, 243], [857, 242], [993, 481], [1996, 134], [2032, 138]], "atoms_Å": "Ga 0.000 0.000 0.000; H -0.096 1.139 -1.046; H -1.036 -0.431 1.057; C 3.953 -2.347 -0.224; Si 2.890 -0.950 -0.856; C 3.768 0.686 -0.624; C 2.509 -1.199 -2.671; O 1.491 -0.956 0.011; H 4.903 -2.395 -0.763; H 4.173 -2.218 0.838; H 3.446 -3.307 -0.346; H 3.991 0.865 0.430; H 3.156 1.516 -0.986; H 4.713 0.708 -1.173; H 1.982 -2.142 -2.835; H 3.424 -1.220 -3.268; H 1.882 -0.390 -3.056"}}, {"species": "GaH2", "name": "gallium dihydride", "formula": "H2Ga", "spin": "doublet", "⟨S²⟩_in_ωB97M-V": 0.752, "starts_relaxed": {"by the learned potential": 8, "by DFT, until clearly higher": 3}, "in_PBE0-D3(BJ)": {"bonds_to_the_centre": [{"ligand": "H", "count": 2, "distances_Å": {"Ga–H": 1.58}, "bond_order": 0.95, "relaxed_force_constant_N_per_m": 196, "ligand's_intrinsic_charge_e": -0.14}], "angles_degrees": {"H–Ga–H": [121]}, "centre's_charge_e": {"intrinsic": 0.29, "Bader": 0.75}, "centre's_intrinsic_spin_population": 0.84, "dipole_moment_D": 0.19, "highest_filled_level_eV": -5.59, "orbital_gap_eV": 3.2, "zero_point_energy_kJ_per_mol": 26.4, "entropy_at_298_K_J_per_mol_K": 225, "strongest_harmonic_infrared_bands_[cm⁻¹,km/mol]": [[737, 116], [1803, 93], [1872, 370]], "atoms_Å": "Ga 0.000 0.000 0.000; H -1.482 -0.367 0.408; H 0.833 -0.936 -0.963"}}, {"species": "OSiMe3", "name": "trimethylsiloxyl radical", "formula": "C3H9OSi", "smiles": "C[Si](C)(C)[O]", "spin": "doublet", "⟨S²⟩_in_ωB97M-V": 0.754}], "run_times": ["search over shapes, conformers and spins, with the learned potential OrbMol-v2, 3 runs (3 to 17 atoms): 20 to 151 s each on 4 vCPUs (AMD EPYC, Intel Xeon).", "PBE0-D3(BJ) relaxations and vibrations, in the DFT code (17 atoms): 202 s on 8 vCPUs (AMD EPYC).", "single points in four functionals, with PBE0's charges and bond orders, in the DFT code (17 atoms): 100 s on 8 vCPUs (AMD EPYC).", "PBE0-D3(BJ) relaxations and vibrations, in the DFT code, 2 runs (3 to 14 atoms): 53 to 65 s each on 4 vCPUs (AMD EPYC).", "single points in four functionals, with PBE0's charges and bond orders, in the DFT code, 2 runs (3 to 14 atoms): 19 to 90 s each on 4 vCPUs (AMD EPYC).", "CCSD(T) in a triple-zeta basis, and MP2 in a quadruple-zeta one, in the DFT code, 2 runs (14 to 17 atoms): 172 to 183 s each on 16 vCPUs (AMD EPYC).", "CCSD(T) in a triple-zeta basis, and MP2 in a quadruple-zeta one, in the DFT code (3 atoms): 11 s on 4 vCPUs (AMD EPYC).", "PBE0-D3(BJ) single points of the two unrelaxed fragments, in the DFT code (14 atoms): 19 s on 4 vCPUs (AMD EPYC)."]}